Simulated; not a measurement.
{"formula": "ZrSnS3", "space_group": "Pnma", "property": "point defect", "of": {"defect": "In on Sn's site"}, "method": {"name": "HSE06 supercell at one k-point, with the atoms held where r²SCAN+rVV10 left them after a search in PBEsol, and corrected for its size", "program": "VASP 6.6.1, with our DFT code for the band gap and the permittivities, and pydefect 0.10.1 for the correction"}, "notes": ["Charges from +1 to −1 were calculated, in a supercell of 60 atoms whose images lie 10.0 Å apart. There, at one mean-value k-point, away from Γ, VASP relaxed ten defect structures with PBEsol, and then, with r²SCAN+rVV10, the best at each charge that the defect held. A relaxation stops, often at its first step in the second functional, once it is predicted to gain under 4 meV more in the first or 8 meV in the second, and that gain is counted. One that runs out of steps may have up to 50 meV left. The size correction (after Kumagai and Oba) uses a static permittivity of 16 to 31 by axis.", "VASP then ran HSE06 on four of the defect's structures and on the perfect cell, with the atoms held. Those are the states that were stable in r²SCAN or might become so, and the hybrid hasn't tested any other charge. The valence-band top is the perfect cell's highest level, moved by r²SCAN's step from its k-point to the true top, and the gap of 1.5 eV is HSE06's by our DFT code. These values leave out spin–orbit coupling, which hardly changes the ground state's gap.", "Only the nearest neighbours are listed, so longer bonds may be left out.", "The remaining notes are on the crystal's structure and ground state.", "The gap in r²SCAN+rVV10 is typically 20 to 30% too narrow, by our tests."], "caution": "Some of these results are doubtful; see the notes after them.", "structure": {"cell": {"a": 9.303, "b": 3.728, "c": 13.83}, "sites": [["Zr", "4c", 0.1622, 0.25, 0.0484], ["Sn", "4c", 0.0445, 0.25, 0.6715], ["S", "4c", 0.0113, 0.25, 0.8921], ["S", "4c", 0.1702, 0.25, 0.4928], ["S", "4c", 0.2719, 0.25, 0.2167]], "relaxed_in": "r²SCAN+rVV10", "starting_structure": "a measured one from the Crystallography Open Database"}, "values": {"host_band_gap_eV": 1.52, "stable_charges": [1, 0, -1], "transition_levels": [{"charges": "+1/0", "above_valence_band_eV": 0.69, "below_conduction_band_eV": 0.83}, {"charges": "0/-1", "above_valence_band_eV": 0.79, "below_conduction_band_eV": 0.74}]}, "ground_state": {"method": "r²SCAN+rVV10", "program": "our DFT code", "energy_above_hull_meV_per_atom": 0, "magnetic_order": "none"}, "notes_on_the_results": {"notes": ["As the Fermi level rises through the gap, the defect's charge goes from +1 to 0, then −1. (+1/0) lies 0.69 eV above the valence-band top and 0.83 eV below the conduction-band bottom. (0/−1) lies 0.79 eV above the valence-band top and 0.74 eV below the conduction-band bottom.", "Counting from the valence-band top, the study from r²SCAN+rVV10's energies, in the same gap, has (+1/0) at 0.60 eV; (0/−1) at 0.75 eV.", "At a charge of −1, it has 4 S at 2.79 to 3.01 Å, where Sn had 4 S at 2.60 to 3.07 Å. At a charge of 0, with one unpaired electron and 51% of the atoms' spin on one In, it has 4 S at 2.56 to 3.03 Å, where Sn had 4 S at 2.60 to 3.07 Å. At a charge of +1, it has 5 S at 2.51 to 2.78 Å, where Sn had 4 S at 2.60 to 3.07 Å (of which 1 S is now 4.06 Å away), and lies 1.0 Å off the site.", "The charge 0 is stable by only 0.05 eV, which is within this method's error, so it may not be stable at all."], "on_the_method": {"known_error": "Twenty donors' levels were 0.13 eV from measured ones on average, but the eight deeper than 0.1 eV were 0.3 off and the worst 1.2."}}, "run_times": {"this_property": ["Our DFT code, r²SCAN single point, 2 runs (20 atoms): 8 s (20 k-points) and 48 s (84 k-points) on 4 vCPUs.", "Our DFT code, r²SCAN single point with band energies (20 atoms, 20 k-points, bands at 93 k-points): 15 s on 16 vCPUs (AMD EPYC).", "Our DFT code, r²SCAN single point with band energies (20 atoms, 20 k-points, bands at 14 k-points): 28 s on 4 vCPUs (Intel Xeon).", "Our DFT code, HSE06 single point with band energies (20 atoms, 32 k-points, bands at 3 k-points): 2.9 min on 32 vCPUs (AMD EPYC).", "Our DFT code, r²SCAN single point with band energies (20 atoms, 48 k-points, bands at 4 k-points): 16 s on 4 vCPUs (AMD EPYC).", "Our DFT code, r²SCAN DFPT Γ-point phonons, permittivity and Born charges with their ground state (20 atoms, 60 k-points, further k-points of its own for the field's response): 2.4 min on 16 vCPUs (AMD EPYC).", "pydefect, finite-size charge corrections, 18 runs: 2 to 4 s each on 4 vCPUs (AMD EPYC), summing to 45 s.", "Its runs, timed or not, include those on the perfect crystal, and the semilocal search for the defect's structures."]}}